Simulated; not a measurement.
{"formula": "CoAuAl2", "space_group": "P4/mmm", "property": "magnetocrystalline anisotropy and orbital moments", "method": {"name": "r²SCAN with spin–orbit coupling, in the projected form, by second variation, summed by tetrahedra", "program": "dft", "known_error": "On 20 ferromagnetic metals in our tests, given their measured structures and orders, it had the measured easy direction for 16 and the anisotropy constant within a factor of two for 10, but another order can reverse its sign. r²SCAN has no unique form for spins that can tilt. On 60 random magnets with small cells, in the DFT code but with smearing, older PAW data and coarser k-meshes, the spin–orbit part in its multicollinear form, which we trust less, differed from the projected form's by a median of 21%, and had the other sign for 6. In the projected form, second variation came within 10% of self-consistent runs for 56 of the 58 of those that had both."}, "notes": ["With so heavy an element, second variation can be a third off a self-consistent result.", "The anisotropy is for 0 K, and includes the dipolar energy. We haven't tested the orbital moments against measurements.", "The remaining notes are on the crystal's structure and ground state.", "r²SCAN puts the magnetic metals Cr, Fe and Co too low in energy beside many of their compounds, so one that has been made can seem unstable, most of all where that element is among its competing phases.", "r²SCAN can give a metal moments that are too large, or that the real one lacks, and can choose the wrong order."], "values": {"anisotropy_constant_MJ_per_m3": -0.089, "anisotropy_energy_meV_per_magnetic_atom": -0.03, "easy_plane_at_right_angles_to": "c", "direction_is_clear_of_the_k_point_error": true, "orbital_moments_μB": {"spins along c": {"Co": 0.027, "Al": -0.002}, "spins along a": {"Co": 0.041, "Al": -0.001}}}, "structure": {"cell": {"a": 3.023, "c": 6.006}, "sites": [["Co", "1a", 0, 0, 0], ["Au", "1b", 0, 0, 0.5], ["Al", "2h", 0.5, 0.5, 0.2192]], "relaxed_in": "r²SCAN", "starting_structure": "a calculated one from the Alexandria database"}, "ground_state": {"method": "r²SCAN", "program": "dft", "energy_above_hull_meV_per_atom": 60, "magnetic_order": "antiferromagnetic"}, "notes_on_the_results": {"notes": ["In the calculated order, spins are parallel out to 4.28 Å, and opposed in all of the Co–Co pairs at 6.01 Å and in none at 6.05 Å. The real crystal's pattern can be another.", "Spin–orbit coupling is added to the collinear state by second variation. In r²SCAN the spin moments within atomic spheres are Co ±1.14 μB.", "The spins lie in the plane at right angles to c. Along c they cost 0.0305 meV per magnetic atom more, so K = −0.089 MJ/m³, to within about 0.035 from the k-points and how they are summed.", "In meV per magnetic atom, the energy along a less that along c is made of −0.0308 from spin–orbit coupling in second variation with smearing, +0.0126 from removing the smearing and −0.0124 from the dipolar fields between the atoms (without a sample's shape). Half the change in each element's spin–orbit energy is Co −0.0254, Au −0.0704, Al +0.0004. That splits what two elements cause together equally between them, and would add up to the first part if second order were exact. Here the shares add up to −0.0954, which is far from it, so they are at best a rough guide to which element causes the anisotropy.", "Orbital moments are means over a site's atoms, projected on orthogonalised (Löwdin) atomic orbitals, in second variation, and positive where parallel to the atom's spin.", "The dipolar part is summed over the spin density of the run without spin–orbit coupling. It leaves out each atom's field on itself, taking an atom to be all the points that lie nearest to it. With touching spheres as the atoms, it would be −0.0119 meV per magnetic atom, in place of −0.0124.", "In its projected form, r²SCAN sees the spin density only along the direction that is being tested, so a tilt of the spins away from that direction has no exchange field.", "By the DFT code's own check, second variation's spin–orbit part may be off even in sign, through terms of higher order in the coupling or too coarse a k-mesh.", "The finest k-mesh has 11,664 points. The directions' energies are summed on it by tetrahedra, which have no smearing but converge more slowly with the k-mesh. The density, the spin and orbital moments and the elements' shares have a Gaussian smearing of 0.1 eV. The PAW data and the cutoff, of 561 eV, are the defaults of the DFT code."]}, "run_times": {"this_property": ["r²SCAN single point (8 atoms, 432 k-points, spin-polarised): 21 s on 4 vCPUs (Intel Xeon).", "NumPy and SciPy, dipolar sum over the spin density: 5 s on 4 vCPUs (Intel Xeon).", "r²SCAN single point with force-theorem magnetic anisotropy, continued from the converged state, 2 runs (8 atoms, 432 k-points, spin-polarised): 3.1 min (3,456-point k-mesh for the non-self-consistent bands) and 5.1 min (11,664-point k-mesh for the non-self-consistent bands) on 4 vCPUs (Intel Xeon).", "Together these used 35 vCPU-minutes."]}}